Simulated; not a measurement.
{"formula": "AuGeTe4", "space_group": "C2/m", "property": "plasma frequency and Fermi velocity", "method": {"name": "r²SCAN+rVV10", "program": "The DFT code and BoltzTraP2 26.3.1", "known_error": "In our tests on 28 metals, its plasma frequencies missed the measured ones by 13% in the median and were mostly too high, most of all in the magnets Fe and FeSn, at 1.7 and 2.6 times the measured."}, "notes": ["BoltzTraP2 interpolated the bands from 7922 irreducible k-points. The sums over the Fermi surface are at 300 K, without spin–orbit coupling. The plasma frequency is Drude's, unscreened. All electrons are taken to have one mean free path λ, which isn't calculated. Correlations that make electrons heavier are left out."], "structure": {"cell": {"a": 12.909, "b": 4.185, "c": 7.119, "beta": 124.32}, "sites": [["Au", "2a", 0, 0, 0], ["Ge", "2d", 0, 0.5, 0.5], ["Te", "4i", 0.1421, 0, 0.8226], ["Te", "4i", 0.3492, 0, 0.6801]], "relaxed_in": "r²SCAN+rVV10", "starting_structure": "a calculated one from the Alexandria database"}, "values": {"plasma_frequency_eV": 6.61, "rms_fermi_velocity_1e5_m_per_s": 9.49, "resistivity_times_mean_free_path_1e-16_ohm_m2": 11.2, "lowest_plasma_frequency_eV": 4.74, "highest_plasma_frequency_eV": 7.58, "resistivity_times_mean_free_path_along_best_axis_1e-16_ohm_m2": 8.94, "resistivity_times_mean_free_path_along_worst_axis_1e-16_ohm_m2": 19.1}, "ground_state": {"method": "r²SCAN+rVV10", "program": "dft", "energy_above_hull_meV_per_atom": 48, "magnetic_order": "none"}, "notes_on_the_results": {"notes": ["The plasma frequency is 7.58 eV at 27° from the normal to the bc plane, 7.14 along b and 4.74 at 9° from [10−1], with a root mean square of 6.61. On their own k-mesh, these sums have 0.49 states per eV and atom at the Fermi level.", "The resistivity times λ is 8.94 × 10⁻¹⁶ Ω m² at 26° from the normal to the bc plane, 9.74 along b and 19.1 at 11° from [10−1], with a harmonic mean of 11.2."]}, "run_times": {"this_property": ["r²SCAN+rVV10 single point with band energies, 13 runs (6 atoms, 288 k-points): from 10 s (bands at 144 k-points) to 50 s (bands at 1,980 k-points) on 16 vCPUs, summing to 5.7 min.", "BoltzTraP2, band interpolation and Boltzmann transport, 4 runs (6 atoms, 5 bands): from 7 s (144 irreducible k-points) to 61 s (2,886 irreducible k-points) on 4 vCPUs (AMD EPYC), summing to 87 s.", "BoltzTraP2, band interpolation and Boltzmann transport (6 atoms, 5 bands, 7,922 irreducible k-points): 2.2 min on 32 vCPUs (AMD EPYC).", "Together these used 2.8 vCPU-hours."]}}